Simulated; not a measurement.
{"formula": "WSe2", "space_group": "R3m", "property": "Seebeck coefficient against doping and temperature", "of": {"carriers": "electrons"}, "method": {"name": "Boltzmann equation at a constant relaxation time, on r²SCAN's bands with spin–orbit coupling and without rVV10", "program": "The DFT code and BoltzTraP2 26.3.1", "known_error": "In our only tests with gaps over 1 eV in r²SCAN, on three oxides and TiCoSb, whose gaps reach 2.2 eV, it fell short of all 14 measured coefficients, typically by a third."}, "notes": ["BoltzTraP2 interpolated the bands from 321 k-points that symmetry leaves distinct, and misses further points near the edges by about 1 meV.", "Each mass is that of one parabolic band with as many electrons and the same conductivity or Seebeck coefficient. Those are of the electrons alone, and count the undoped crystal's own among them.", "The values without an axis are for grains of all orientations side by side.", "While one sign of carrier conducts, the coefficient depends on how the relaxation time changes with energy, and not on its length. The second set of values has scattering in proportion to the density of states, which in doped crystals missed measurements by more, nearly always falling short, and sometimes had the wrong sign.", "Doping only moves the Fermi level in the static crystal's bands, which is crude at 10²¹ per cm³. Phonon drag and polarons are left out, and whether the crystal can be so doped or so heated isn't calculated.", "The remaining notes are on the crystal's structure and ground state.", "The gap in r²SCAN+rVV10 is typically 20 to 30% too narrow, by our tests.", "With spin–orbit coupling a gap in r²SCAN+rVV10 is usually too narrow, so it needn't be nearer the real one than the gap without."], "caution": "Some of these results are doubtful; see the notes after them.", "values": {"net_doping_per_cm3": [1e+18, 1e+19, 1e+20, 1e+21], "seebeck_coefficient_microvolt_per_K": {"300 K": [-500, -304, -131, -68], "600 K": [-616, -420, -236, -120], "900 K": [-644, -504, -314, -160]}, "seebeck_coefficient_with_scattering_by_density_of_states_microvolt_per_K": {"300 K": [-445, -251, -86, -4], "600 K": [-534, -337, -149, -25], "900 K": [-526, -397, -205, -57]}, "seebeck_coefficient_by_axis_microvolt_per_K": {"a": {"300 K": [-500, -305, -132, -73], "600 K": [-619, -422, -239, -123], "900 K": [-639, -507, -317, -162]}, "c": {"300 K": [-500, -304, -131, -59], "600 K": [-612, -415, -230, -112], "900 K": [-656, -497, -307, -155]}}, "conductivity_over_relaxation_time_1e18_per_ohm_m_s": {"300 K": [0.054, 0.54, 5.2, 43], "600 K": [0.05, 0.49, 4.8, 41], "900 K": [0.048, 0.44, 4.3, 38]}, "conductivity_over_relaxation_time_by_axis_1e18_per_ohm_m_s": {"a": {"300 K": [0.053, 0.53, 5.1, 44], "600 K": [0.049, 0.49, 4.8, 42], "900 K": [0.048, 0.45, 4.4, 39]}, "c": {"300 K": [0.055, 0.55, 5.3, 41], "600 K": [0.05, 0.5, 4.8, 39], "900 K": [0.046, 0.43, 4.2, 36]}}, "undoped_seebeck_coefficient_microvolt_per_K": {"600 K": -188, "900 K": -117}, "undoped_seebeck_coefficient_with_scattering_by_density_of_states_microvolt_per_K": {"600 K": -28, "900 K": 26}, "undoped_seebeck_coefficient_by_axis_microvolt_per_K": {"a": {"600 K": -118, "900 K": -54}, "c": {"600 K": -350, "900 K": -281}}, "undoped_conductivity_over_relaxation_time_1e18_per_ohm_m_s": {"600 K": 0.0003, "900 K": 0.017}, "undoped_conductivity_over_relaxation_time_by_axis_1e18_per_ohm_m_s": {"a": {"600 K": 0.00032, "900 K": 0.019}, "c": {"600 K": 0.00027, "900 K": 0.014}}, "undoped_carriers_of_each_sign_per_cm3": {"600 K": 3600000000000000.0, "900 K": 2.2e+17}, "fermi_level_above_the_conduction_band_bottom_eV": {"300 K": [-0.08, -0.02, 0.06, 0.25], "600 K": [-0.23, -0.11, 0.02, 0.23], "900 K": [-0.41, -0.23, -0.04, 0.19]}, "conductivity_mass_in_electron_masses": {"300 K": [0.52, 0.52, 0.54, 0.65], "600 K": [0.57, 0.57, 0.59, 0.68], "900 K": [0.64, 0.64, 0.65, 0.74]}, "seebeck_mass_in_electron_masses": {"300 K": [1.1, 1.1, 1.1, 2.3], "600 K": [1.3, 1.3, 1.4, 2.2], "900 K": [1.7, 1.7, 1.8, 2.2]}, "highest_power_factor_over_relaxation_time_1e10_W_per_m_K2_s": {"300 K": 20, "600 K": 59, "900 K": 97}, "doping_at_that_power_factor_per_cm3": {"300 K": 1e+21, "600 K": 1e+21, "900 K": 1e+21}, "seebeck_coefficient_at_that_power_factor_microvolt_per_K": {"300 K": -68, "600 K": -120, "900 K": -160}, "with_a_coefficient_of_at_least_100_microvolt_per_K": {"highest_power_factor_over_relaxation_time_1e10_W_per_m_K2_s": {"300 K": 9.1}, "doping_at_that_power_factor_per_cm3": {"300 K": 2e+20}, "seebeck_coefficient_at_that_power_factor_microvolt_per_K": {"300 K": -100}}, "gap_of_these_bands_eV": 1.03}, "structure": {"cell": {"a": 3.302, "c": 19.741}, "sites": [["W", "3a", 0, 0, 0], ["Se", "3a", 0, 0, 0.2491], ["Se", "3a", 0, 0, 0.4177]], "relaxed_in": "r²SCAN+rVV10", "starting_structure": "a calculated one from the Alexandria database"}, "ground_state": {"method": "r²SCAN+rVV10", "program": "dft", "energy_above_hull_meV_per_atom": 0, "magnetic_order": "none"}, "notes_on_the_results": {"notes": ["The undoped crystal's own electrons and holes change the coefficient by 10 μV/K or more up to 10¹⁸ per cm³ at 900 K, and the second set's often at heavier doping and lower temperature too. Those values hang on the gap, and on giving electrons and holes the same relaxation time. r²SCAN usually makes a gap too narrow. HSE06 gives these bands a gap of 1.36 eV.", "The bands have a gap of 1.03 eV, against a gap of 1.18 eV without spin–orbit coupling.", "Within 0.3 eV of their bottom, the conduction bands have minima at a point near k = (0.19, 0.19, 0) (6 valleys, in one spin–orbit branch), at a point near k = (0.18, 0.17, 0.01) (6 valleys, in one spin–orbit branch, 0.18 eV higher), at a point near k = (0.33, 0.33, 0.5) (2 valleys, in one spin–orbit branch, 0.23 eV higher) and at a point near k = (0.33, 0.33, 0.3) (2 valleys, in one spin–orbit branch, 0.26 eV higher). Here k is in the reciprocal axes of the conventional cell. Valleys with a barrier of under 15 meV between them count as one. Where the coupling parts the spins, a valley that is named for a point may lie beside it.", "The undoped values hang on the gap, and the coefficient above all on the assumption that electrons and holes have the same relaxation time. At 900 K the two sets disagree even in its sign, so the bands alone don't settle it. At 600 K they hold only for a perfect crystal, since a real one's defects can outnumber so few carriers. At 300 K the gap is too wide for the sums to give them.", "The highest power factor is sought among the dopings of 10¹⁷ to 10²¹ per cm³ that give the coefficient the carriers' own sign, and leave the Fermi level within 0.5 eV of the gap. At 300, 600 and 900 K it is still rising at one of those limits. At 300 K its coefficient is under 100 μV/K in size, so the carriers' own conduction of heat would leave a poor thermoelectric."]}, "run_times": {"this_property": ["r²SCAN single point, 2 runs (3 atoms): 5 s (196 k-points) and 8 s (722 k-points) on 4 vCPUs (AMD EPYC).", "r²SCAN single point with band energies, 3 runs (3 atoms, 196 k-points): from 5 s (bands at 26 k-points) to 8 s (bands at 112 k-points) on 4 vCPUs (AMD EPYC), summing to 19 s.", "r²SCAN+SOC single point with band energies, 3 runs (3 atoms, 196 k-points): from 17 s (bands at 101 k-points) to 22 s (bands at 80 k-points) on 4 vCPUs (AMD EPYC), summing to 60 s.", "BoltzTraP2, band interpolation and Boltzmann transport (3 atoms, 8 bands, 321 irreducible k-points): 9 s on 4 vCPUs (AMD EPYC).", "BoltzTraP2, band interpolation and search for valleys (3 atoms, 8 bands, 321 irreducible k-points): 7 s on 4 vCPUs (AMD EPYC).", "Together these used 7.2 vCPU-minutes."]}}